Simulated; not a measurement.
{"formula": "AcHBrCl", "space_group": "R3m", "property": "one free layer's structure and bands, and the energy to peel it off the crystal", "method": {"name": "r²SCAN+rVV10, with HSE06 for the gap that is marked so", "program": "dft", "known_error": "In our tests its exfoliation energies lay within the wide scatter of measurements for three crystals and 35% under the one measurement for a fourth, the gaps of 11 monolayers were on average a fifth narrower than tunnelling spectra give on a substrate (which itself narrows them), and the ionisation energies of three dichalcogenides were within 0.15 eV of the usual values on a substrate, so that with the narrow gaps their affinities came out 0.4 to 0.6 eV too large, while wide-gap BN's ionisation energy was 1.5 eV too small. Those tests were all without HSE06."}, "notes": ["The layer is polar, so its ionisation energies and affinities are for its lower face and then its upper one, by the heights in its structure.", "The layer's other figures leave out spin–orbit coupling.", "The shortest contact between the crystal's layers is Br–Cl.", "The layer was relaxed with about 14 Å of vacuum between its images, keeping its symmetry, and wasn't tested for distortions or unstable vibrations. Its cell is converged to about 0.3% by its stress, with any steps made between relaxations in fixed cells.", "The space group and the ground state are the bulk crystal's, as are the sizes of the errors in the later notes, though their warnings about the method hold for the layer too.", "The remaining notes are on the crystal's structure and ground state.", "The gap of a halide in r²SCAN+rVV10 is typically 25 to 35% too narrow, by our tests."], "caution": "Some of these results are doubtful; see the notes after them.", "values": {"exfoliation_energy_meV_per_Å2": 11.5, "exfoliation_energy_meV_per_atom": 45, "layer_band_gap_eV": 5.15, "layer_gap_is_direct": false, "layer_least_direct_gap_eV": 5.35, "layer_valence_top_at": "M", "layer_conduction_bottom_at": "Γ", "layer_band_gap_hse06_eV": 5.76, "layer_band_gap_with_spin_orbit_eV": 5.05, "layer_ionisation_energy_eV": [7.52, 7.72], "layer_electron_affinity_eV": [2.38, 2.57], "layer_step_in_vacuum_level_eV": 0.19, "layer_magnetic_order": "none", "layer_thickness_between_outermost_nuclei_Å": 3.79, "layer_strain_when_freed_percent": -0.2, "layer_spacing_in_the_crystal_Å": 6.65, "shortest_contact_between_layers_Å": 3.79}, "structure": {"free_layer": {"layer_group_in_its_standard_setting": "p3m1", "cell": {"a": 4.248, "b": 4.248, "gamma": 120.0}, "columns": ["element", "x", "y", "height_Å"], "atoms": [["Ac", 0.3333, 0.6667, -0.113], ["H", 0.6667, 0.3333, -0.106], ["Br", 0.0, 0.0, 1.896], ["Cl", 0.0, 0.0, -1.896]], "relaxed_in": "r²SCAN+rVV10"}, "bulk_crystal": {"cell": {"a": 4.258, "c": 19.942}, "sites": [["Ac", "3a", 0, 0, 0], ["H", "3a", 0, 0, 0.3342], ["Br", "3a", 0, 0, 0.7675], ["Cl", "3a", 0, 0, 0.5786]], "relaxed_in": "r²SCAN+rVV10", "starting_structure": "a calculated one from the Alexandria database"}}, "ground_state": {"method": "r²SCAN+rVV10", "program": "dft", "energy_above_hull_meV_per_atom": 9, "magnetic_order": "none"}, "notes_on_the_results": {"notes": ["Where the edges lie is less sure than the gap, since other valleys may come close.", "In HSE06, by the DFT code, at the same positions and without spin–orbit coupling or a dipole correction, the layer's gap is 5.76 eV, indirect by 0.17 eV. The crystal's gap in HSE06 is 5.52 eV.", "In the DFT code's r²SCAN+rVV10, with no dipole correction, the layer's gap is 5.05 eV with spin–orbit coupling and 5.15 eV without."]}, "run_times": {"this_property": ["r²SCAN+rVV10 single point, 8 runs (4 atoms): from 8 s (36 k-points, cell with vacuum) to 17 s (144 k-points) on 4 vCPUs (AMD EPYC), summing to 1.8 min.", "r²SCAN+rVV10 relaxation in a fixed cell, 4 runs (4 atoms): from 25 s (36 k-points, cell with vacuum, 4 steps) to 36 s (144 k-points, 3 steps) on 4 vCPUs (AMD EPYC), summing to 2.1 min.", "r²SCAN+rVV10 single point with band energies, 12 runs (4 atoms, 36 k-points, cell with vacuum): from 9 s (bands at 7 k-points) to 23 s (bands at 63 k-points) on 4 vCPUs (AMD EPYC), summing to 3.1 min.", "HSE06 single point with band energies, 2 runs (4 atoms, bands at 3 k-points): 9 s (49 k-points) and 15 s (36 k-points, cell with vacuum) on 16 vCPUs (AMD EPYC).", "r²SCAN+rVV10+SOC single point with band energies (4 atoms, 36 k-points, bands at 11 k-points, cell with vacuum): 47 s on 4 vCPUs (AMD EPYC).", "Together these used 38 vCPU-minutes."]}}